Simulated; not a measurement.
{"formula": "InGaP2", "space_group": "I-42d", "property": "point defect", "of": {"defect": "P on Ga's site"}, "method": {"name": "HSE06 supercell at one k-point, with the atoms held where r²SCAN left them after a search in PBEsol, and corrected for its size", "program": "VASP 6.6.1, with our DFT code for the band gap and the permittivities, and pydefect 0.10.1 for the correction", "known_error": "This sort of defect wasn't checked systematically, but donors' levels deeper than 0.1 eV were 0.3 eV from measured ones on average, and anion vacancies' 0.5 eV."}, "notes": ["Charges from +2 to −4 were calculated, in a supercell of 48 atoms whose images lie 10.6 Å apart. There, at one mean-value k-point, away from Γ, VASP relaxed 20 defect structures with PBEsol, and then, with r²SCAN, the best at each charge that the defect held. A relaxation stops, often at its first step in the second functional, once it is predicted to gain under 4 meV more in the first or 8 meV in the second, and that gain is counted. One that runs out of steps may have up to 50 meV left. The size correction (after Kumagai and Oba) uses a static permittivity of 12.1 to 12.2 by axis.", "Only the nearest neighbours are listed, so longer bonds may be left out.", "The remaining notes are on the crystal's structure and ground state.", "The gap in r²SCAN is typically 20 to 30% too narrow, by our tests."], "caution": "The crystal's structure or ground state is in some doubt; see the notes after the results.", "values": {"host_band_gap_eV": 1.97, "stable_charges": [2, 0], "further_charges_may_be_stable": true, "transition_levels": [{"charges": "+2/0", "above_valence_band_eV": 1.16, "below_conduction_band_eV": 0.81}]}, "structure": {"cell": {"a": 5.69, "c": 11.279}, "sites": [["In", "4a", 0, 0, 0], ["Ga", "4b", 0, 0, 0.5], ["P", "8d", 0.2771, 0.25, 0.125]], "relaxed_in": "r²SCAN", "starting_structure": "a calculated one from the Alexandria database"}, "ground_state": {"method": "r²SCAN", "program": "our DFT code", "energy_above_hull_meV_per_atom": 12, "magnetic_order": "none"}, "notes_on_the_results": {"notes": ["VASP then ran HSE06 on five of the defect's structures and on the perfect cell, with the atoms held. Those are the states that were stable in r²SCAN or might become so, and the hybrid hasn't tested any other charge. The valence-band top is the perfect cell's highest level, moved by r²SCAN's step from its k-point to the true top, and the gap of 2.0 eV is HSE06's by our DFT code.", "As the Fermi level rises through the gap, the defect's charge goes from +2 to 0. (+2/0) lies 1.16 eV above the valence-band top and 0.81 eV below the conduction-band bottom. It takes more than one electron at once, but there the charge +1 lies 0.02 eV higher, so near that a negative U isn't shown. No negative state was found to be stable in the gap (though the crossing (0/−1) lies only 0.07 eV inside the conduction band).", "Counting from the valence-band top, the study from r²SCAN's energies, in the same gap, has (+2/+1) at 1.06 eV; (+1/0) at 1.11 eV; (0/−1) at 1.92 eV.", "At a charge of +2, it has 4 P at 2.24 Å, where Ga had 4 P at 2.37 Å. At a charge of 0, it has 3 P at 2.23 Å, where Ga had 4 P at 2.37 Å (of which 1 P is now 3.51 Å away), and lies 1.3 Å off the site.", "The remaining notes are on the crystal's structure and ground state.", "Learned potentials relaxed some other structures of this formula and put them higher, and DFT didn't calculate them, so one may still be lower."]}, "run_times": {"this_property": ["Our DFT code, r²SCAN single point (8 atoms, 75 k-points): 7 s on 4 vCPUs (AMD EPYC).", "Our DFT code, HSE06 single point with band energies (8 atoms, 75 k-points, bands at 3 k-points): 41 s on 16 vCPUs (Intel Xeon).", "Our DFT code, r²SCAN single point with band energies (8 atoms, 5×5×5 k-mesh, bands at 4 k-points): 5 s on 4 vCPUs (AMD EPYC).", "Our DFT code, r²SCAN DFPT Γ-point phonons, permittivity and Born charges with their ground state (8 atoms, 75 k-points, 8×8×8 k-mesh for the density and further k-points of its own for the field's response): 34 s on 16 vCPUs (AMD EPYC).", "pydefect, finite-size charge corrections, 27 runs: 2 s each on 4 vCPUs, summing to 54 s.", "Its runs, timed or not, include those on the perfect crystal, and the semilocal search for the defect's structures."]}}